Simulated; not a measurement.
{"formula": "PtIn", "space_group": "C2/m", "property": "orbital make-up of the electronic states", "method": {"name": "r²SCAN, with Löwdin's projections of the states", "program": "our DFT code", "known_error": "In our tests on 61 crystals, our DFT code and VASP agreed within 0.05 eV on a centre and 1 point on a share nine times in ten, but another choice of orbitals often changes a share by 10 to 60% of itself, and typically moves a centre by 0.1 eV, or by 0.3 for an early metal's d and 0.7 for a metal's p."}, "notes": ["Our DFT code projects the states on free atoms' orbitals, made orthogonal by Löwdin's method, and our own script averages over energy, so counts and shares are approximate.", "A shell's centre is the mean energy of the middle 80% of its filled states, over all its element's atoms, and its marks are the means around their 10% and 90% points. Its count includes its share of the bonds, so a formally empty shell has one too.", "Energies are from the Fermi level, and states are counted down to −12 eV, or −17 for In 5s and In 5p. A shell may have gaps between its marks, so its centre is a mean and needn't be a level. Weight in a distant band can pull a mark far out, and the centre too.", "Densities of states are of both spins, and are converged to about 5%, except beside narrow peaks and in dips. Those at the Fermi level are averaged over about 0.1 eV, so beside a steep edge they take in its tail.", "The rest of the states lies in shells that aren't named, such as most elements' outer s, or in no orbital, as between the atoms. Most metals' empty p shells aren't projected on, so their neighbours' counts and shares take in part of that weight.", "These states are calculated without spin–orbit coupling, which would split In 5p and Pt 5d.", "The remaining notes are on the crystal's structure and ground state.", "A real form can lie above another if it is made at high pressure or temperature. DFT can also misrank two forms, as r²SCAN puts rutile above anatase, and hcp Co above bcc."], "caution": "The crystal's structure or ground state is in some doubt; see the notes after the results.", "structure": {"cell": {"a": 13.214, "b": 4.446, "c": 7.66, "beta": 123.1}, "sites": [["Pt", "2a", 0, 0, 0], ["Pt", "4i", 0.1088, 0, 0.4416], ["Pt", "4i", 0.2598, 0, 0.2617], ["In", "2d", 0, 0.5, 0.5], ["In", "4i", 0.1487, 0, 0.844], ["In", "4i", 0.3719, 0, 0.758]], "relaxed_in": "r²SCAN", "starting_structure": "a calculated one from the Materials Project"}, "values": {"filled_shells": {"Pt 5d": {"electrons_per_atom": 9.1, "centre_eV": -3.4, "lower_mark_eV": -5.4, "upper_mark_eV": -1.6}, "In 5s": {"electrons_per_atom": 1.1, "centre_eV": -6.38, "lower_mark_eV": -9.2, "upper_mark_eV": -1.8}, "In 5p": {"electrons_per_atom": 2.0, "centre_eV": -4.1, "lower_mark_eV": -8.0, "upper_mark_eV": -0.8}}, "states_at_the_fermi_level_per_eV_per_atom": 0.33, "mean_states_per_eV_per_atom_in_ranges_from_the_fermi_level": {"−1.5 to 0 eV": 0.39, "−0.3 to 0 eV": 0.32, "0 to 0.3 eV": 0.33, "0 to 1.5 eV": 0.29}, "shares_at_the_fermi_level_percent": {"Pt 5d": 42, "In 5p": 40, "In 5s": 9, "the rest": 9}, "states_at_the_fermi_level_per_eV_per_atom_of_its_element": {"Pt 5d": 0.27, "In 5s": 0.06, "In 5p": 0.26}}, "ground_state": {"method": "r²SCAN", "program": "our DFT code", "energy_above_hull_meV_per_atom": 54, "magnetic_order": "none"}, "notes_on_the_results": {"notes": ["Within 1.5 eV of the Fermi level the density of states, per eV and atom and averaged over about 0.1 eV, is highest (0.66) at the lower end of that range. Within 1.5 eV of the Fermi level it is lowest (0.24) at the upper end of that range.", "The remaining notes are on the crystal's structure and ground state.", "The crystal lies 54 meV per atom above another structure of this formula, one from OQMD in space group P6_3/mmc."]}, "run_times": {"this_property": ["Our DFT code, r²SCAN single point with density of states (10 atoms, 9×9×9 k-mesh, 17×17×17 k-mesh for the density of states): 1.8 min on 16 vCPUs (AMD EPYC)."]}}